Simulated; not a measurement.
{"material": "amorphous SiO₂/largely crystalline HfO₂ with an oxide layer of 50% Sc and 50% Y", "family": "dipole layers between amorphous silica and largely crystalline hafnia", "design": {"dopant": "Y", "codopant": "Sc", "share": 50}, "added_cations_1e14_per_cm2": {"Sc": 3.63, "Y": 3.63}, "method": "Learned potentials made this structure. NEP89 quenched the two films, and PET-MAD relaxed them, and then, with every mass set to 25 u, melted the middle of the stack at 5000 K, held it at 3200 K for 4.5 ps, cooled it to 1400 K in 9 ps and then to 100 K, and relaxed it. r²SCAN at 500 eV (PAW, Γ point, dipole correction) then relaxed it for up to 12 steps, towards 0.12 eV/Å. Atoms tagged 0 stayed where the potentials put them, and those tagged 2 moved as one body. The undoped stacks' and crystalline oxides' values were calculated beforehand in the DFT code, with the same PAW files. A threshold shift is the vacuum step of a blank, which is the same stack with a layer of HfO₂, less this stack's.", "check_against_measurements": "This method missed its check: for six elements, differences between mean shifts were 0.32 V off, where 0.25 was allowed and predicting no change gives 0.44. That supports a large change's direction, and not its size. The other quantities are unchecked. Measured with Sc alone, in other stacks: −0.05 V for a whole film of its oxide, with fixed charge taken out (Adachi et al., ECS Transactions 11(4), 157, 2007). Measured with Y alone, in other stacks: −0.14 V for 0.1 nm of its oxide, and −0.22 V for 0.7 nm (Zheng et al., IEEE Transactions on Electron Devices, 2022).", "limits": "There is no silicon channel, gate metal or fixed charge, and the layer was put at the interface by hand. The potentials have no explicit long-range electrostatics. PET-MAD's energies favour large dipoles more than r²SCAN's do, so it probably exaggerates differences between layers. The slab's free faces can set its gap. The melt's height is fixed by an assumed volume for each oxide, which the added thickness mostly repeats.", "note": "This is one small glass. Its step scatters from glass to glass by 0.6 to 1.2 V, depending on the layer, so only the mean of many is a prediction. A state's shares are as the DFT code divides it among the atoms, and another division would give other shares.", "zero_of_the_shifts": "The blank only adds HfO₂ to HfO₂, which should shift nothing, yet its vacuum step lies 0.26 ± 0.05 V from that of the stack with no layer, for an unknown cause. So the zero of these shifts is unsure by about that much, and those from the blank were mostly more negative than the measured ones.", "threshold_shift_of_all_cells_V": {"mean": -0.287, "standard_error": 0.081, "cells": 128, "mean_from_the_stack_with_no_layer": -0.023}, "r2SCAN": {"vacuum_step_hafnia_less_silica_eV": -1.42, "slab_gap_eV": 4.562, "highest_filled_state_shares": {"O": 0.93, "Si": 0.02, "Hf": 0.01, "Y": 0.0, "Sc": 0.03}, "lowest_empty_state_shares": {"O": 0.4, "Si": 0.0, "Hf": 0.59, "Y": 0.0, "Sc": 0.0}, "threshold_shift_V": 0.404, "largest_force_left_eV_per_angstrom": 0.541, "dopants": {"Sc": {"effective_coordination_number": 4.37, "oxygen_bond_angstrom": 2.042, "share_of_its_oxygens_on_Si": 0.5, "share_of_its_oxygens_on_Hf": 0.38}, "Y": {"effective_coordination_number": 4.88, "oxygen_bond_angstrom": 2.248, "share_of_its_oxygens_on_Si": 0.4, "share_of_its_oxygens_on_Hf": 0.4}}, "Si_O_Si_bridges": 43, "oxygens_on_one_Si": 11, "O_O_bonds": 0}, "structure_from_the_learned_potentials": {"cell_angstrom": [10.5, 10.5, 29.0], "elements": "O Si O O O Si Si Si Si O O Si O O O O Si O O O O O O Si O Si O O O O O Si O O O O Si O O Si O O Si O Si Si O O O Si Si Si Si O Si Si O Si O O O Si Si O O O O O O O O O O Hf O O O Hf Hf Hf O O O Hf O O O O Hf Hf Hf Hf O Hf Hf O O O O O Hf Hf O O O Hf Hf Hf O O O O O O O Hf O O O O O O O Hf O O Hf Hf Hf O O Hf O O O O Hf O O O O O O Hf O O O O Y O O O Sc O Y O O Sc Sc O Y Sc O Y", "tags": "10011101111111000001100011010111011110101011100001010001110100000111000122221112212121111111212211222121222122221112111221121212211122112211221211111111111111111111", "positions_angstrom": [[4.208, 9.481, 12.144], [4.524, 10.298, 5.931], [1.972, 4.996, 6.477], [3.212, 10.474, 9.9], [0.265, 5.597, 15.372], [3.449, 2.922, 12.555], [3.104, 3.962, 7.047], [0.151, 4.327, 16.302], [5.618, 8.957, 11.48], [0.63, 8.312, 10.728], [8.785, 9.018, 16.12], [0.585, 8.981, 12.317], [1.115, 4.256, 10.016], [7.426, 3.01, 10.467], [4.598, 0.019, 7.569], [3.506, 0.895, 5.268], [0.924, 6.164, 6.942], [7.426, 4.479, 6.324], [9.435, 8.549, 8.641], [3.09, 1.255, 15.205], [6.908, 9.946, 11.84], [1.912, 10.171, 6.872], [0.801, 6.593, 8.511], [9.848, 1.529, 6.275], [0.187, 8.778, 13.968], [0.068, 4.974, 11.06], [3.828, 8.836, 5.707], [8.526, 1.455, 12.225], [4.62, 3.964, 6.38], [3.631, 1.433, 12.032], [2.81, 6.247, 10.479], [10.378, 7.483, 9.555], [3.237, 8.404, 8.225], [3.709, 5.976, 12.852], [7.4, 3.694, 13.057], [1.039, 5.53, 12.266], [3.088, 0.014, 11.528], [7.57, 10.186, 7.524], [9.619, 3.849, 11.677], [2.565, 8.672, 6.751], [9.455, 9.535, 12.103], [9.697, 3.078, 6.682], [8.256, 3.012, 11.858], [5.922, 7.674, 12.449], [2.398, 6.434, 12.05], [2.15, 1.126, 6.15], [9.974, 0.565, 7.588], [9.91, 5.659, 6.558], [6.497, 2.114, 6.911], [2.685, 4.686, 9.987], [7.138, 0.727, 6.34], [8.409, 0.037, 11.44], [8.919, 4.444, 7.03], [8.658, 4.427, 8.648], [4.135, 9.626, 8.854], [7.301, 4.393, 9.58], [5.343, 9.014, 9.848], [1.751, 2.061, 14.866], [6.092, 4.233, 8.526], [1.598, 10.281, 12.096], [2.488, 2.455, 7.046], [8.942, 10.105, 8.406], [6.124, 3.7, 6.983], [1.508, 7.546, 6.268], [8.492, 1.073, 5.496], [6.936, 5.542, 10.61], [8.615, 0.232, 9.861], [9.738, 6.228, 10.42], [3.309, 4.565, 8.512], [6.03, 0.002, 5.395], [0.724, 1.404, 5.418], [3.46, 3.828, 11.173], [3.632, 2.82, 21.914], [5.382, 3.937, 22.196], [0.136, 5.347, 21.714], [5.376, 5.308, 23.665], [5.337, 9.463, 20.102], [7.111, 0.418, 19.612], [7.145, 5.72, 19.595], [7.135, 1.354, 23.305], [7.133, 0.097, 21.723], [6.582, 0.86, 14.846], [1.881, 0.058, 23.677], [5.42, 3.058, 18.37], [7.13, 8.071, 21.906], [5.381, 6.772, 19.89], [0.15, 2.072, 18.215], [1.92, 9.495, 19.945], [1.866, 8.281, 18.268], [3.654, 0.404, 19.619], [0.098, 5.786, 19.593], [1.959, 2.996, 18.43], [3.621, 5.348, 21.714], [8.742, 2.993, 18.317], [8.886, 3.936, 22.199], [8.879, 5.31, 23.666], [1.936, 1.522, 19.864], [3.868, 9.718, 17.95], [8.888, 0.058, 23.675], [5.383, 0.058, 23.679], [5.38, 9.188, 22.206], [3.618, 5.686, 19.58], [3.629, 0.096, 21.722], [5.42, 8.918, 15.361], [0.135, 2.821, 21.916], [3.626, 6.599, 23.299], [1.883, 3.938, 22.202], [0.111, 0.503, 19.604], [0.134, 0.098, 21.718], [0.129, 8.072, 21.909], [5.386, 2.501, 23.725], [1.875, 7.751, 23.729], [8.994, 4.259, 19.942], [7.093, 7.148, 18.028], [7.098, 1.822, 18.011], [3.634, 1.351, 23.305], [8.85, 6.816, 19.797], [8.831, 1.524, 19.833], [5.29, 4.247, 20.044], [1.885, 2.5, 23.732], [5.38, 7.748, 23.727], [1.864, 6.77, 19.804], [0.082, 9.844, 17.971], [7.128, 6.601, 23.295], [5.36, 3.008, 16.229], [7.125, 5.347, 21.71], [5.39, 8.247, 18.462], [8.881, 9.189, 22.202], [0.135, 1.349, 23.306], [5.379, 1.532, 19.835], [3.638, 7.187, 18.101], [8.785, 8.378, 18.212], [7.137, 2.822, 21.912], [8.876, 7.75, 23.726], [4.723, 3.387, 13.479], [1.941, 4.218, 20.032], [1.878, 9.189, 22.202], [3.628, 8.071, 21.915], [3.658, 4.406, 17.925], [5.596, 5.78, 14.66], [1.879, 5.309, 23.676], [8.884, 2.501, 23.732], [8.852, 9.494, 19.964], [0.129, 6.602, 23.299], [6.927, 9.656, 18.069], [2.126, 3.001, 13.53], [9.256, 3.528, 16.363], [3.071, 6.565, 15.332], [4.729, 0.465, 16.212], [0.509, 4.625, 17.904], [0.449, 1.16, 14.941], [0.065, 7.278, 18.097], [1.263, 7.22, 14.854], [3.66, 1.827, 18.014], [5.827, 5.327, 12.426], [7.085, 4.337, 18.159], [1.613, 8.63, 16.248], [0.116, 9.883, 15.792], [6.496, 2.77, 14.632], [1.966, 7.824, 12.773], [3.901, 4.598, 15.512], [4.541, 7.404, 14.307], [1.561, 3.322, 16.038], [7.339, 9.383, 14.538]]}, "structure_after_r2SCAN": {"cell_angstrom": [10.5, 10.5, 29.0], "elements": "O Si O O O Si Si Si Si O O Si O O O O Si O O O O O O Si O Si O O O O O Si O O O O Si O O Si O O Si O Si Si O O O Si Si Si Si O Si Si O Si O O O Si Si O O O O O O O O O O Hf O O O Hf Hf Hf O O O Hf O O O O Hf Hf Hf Hf O Hf Hf O O O O O Hf Hf O O O Hf Hf Hf O O O O O O O Hf O O O O O O O Hf O O Hf Hf Hf O O Hf O O O O Hf O O O O O O Hf O O O O Y O O O Sc O Y O O Sc Sc O Y Sc O Y", "tags": "10011101111111000001100011010111011110101011100001010001110100000111000122221112212121111111212211222121222122221112111221121212211122112211221211111111111111111111", "positions_angstrom": [[4.29, 9.642, 12.136], [4.524, 10.298, 5.931], [1.972, 4.996, 6.477], [3.24, 10.529, 9.855], [-0.112, 5.811, 14.91], [3.499, 3.086, 12.334], [3.104, 3.962, 7.047], [-0.034, 4.541, 15.821], [5.694, 9.101, 11.472], [0.789, 8.39, 10.581], [8.884, 9.185, 15.707], [0.66, 9.147, 12.085], [1.073, 4.369, 10.062], [7.43, 3.165, 10.583], [4.598, 0.019, 7.569], [3.506, 0.895, 5.268], [0.924, 6.164, 6.942], [7.426, 4.479, 6.324], [9.435, 8.549, 8.641], [2.886, 1.514, 14.92], [6.971, 10.118, 11.785], [1.912, 10.171, 6.872], [0.801, 6.593, 8.511], [9.848, 1.529, 6.275], [0.145, 8.888, 13.651], [0.091, 5.126, 11.13], [3.828, 8.836, 5.707], [8.645, 1.577, 12.192], [4.62, 3.964, 6.38], [3.748, 1.567, 11.926], [2.788, 6.378, 10.346], [10.413, 7.529, 9.526], [3.237, 8.404, 8.225], [3.852, 6.194, 12.647], [7.464, 3.751, 13.214], [1.118, 5.765, 12.257], [3.17, 0.154, 11.471], [7.57, 10.186, 7.524], [9.63, 4.046, 11.81], [2.565, 8.672, 6.751], [9.579, 9.687, 11.752], [9.697, 3.078, 6.682], [8.292, 3.14, 11.954], [6.057, 7.913, 12.545], [2.492, 6.632, 11.923], [2.15, 1.126, 6.15], [9.974, 0.565, 7.588], [9.91, 5.659, 6.558], [6.497, 2.114, 6.911], [2.637, 4.809, 9.922], [7.138, 0.727, 6.34], [8.457, 0.213, 11.341], [8.919, 4.444, 7.03], [8.658, 4.427, 8.648], [4.135, 9.626, 8.854], [7.293, 4.47, 9.584], [5.353, 9.037, 9.854], [1.604, 2.343, 14.467], [6.092, 4.233, 8.526], [1.662, 10.462, 11.994], [2.488, 2.455, 7.046], [8.942, 10.105, 8.406], [6.124, 3.7, 6.983], [1.508, 7.546, 6.268], [8.492, 1.073, 5.496], [6.944, 5.678, 10.563], [8.537, 0.391, 9.755], [9.744, 6.36, 10.47], [3.309, 4.565, 8.512], [6.03, 0.002, 5.395], [0.724, 1.404, 5.418], [3.492, 3.939, 10.977], [3.67, 3.259, 21.402], [5.42, 4.375, 21.683], [0.174, 5.785, 21.202], [5.414, 5.746, 23.152], [5.395, 9.864, 19.541], [7.17, 0.77, 19.09], [7.171, 6.12, 19.072], [7.173, 1.792, 22.793], [7.171, 0.536, 21.211], [6.693, 0.968, 14.735], [1.919, 0.496, 23.165], [5.472, 3.422, 17.928], [7.168, 8.509, 21.394], [5.424, 7.186, 19.294], [0.188, 2.353, 17.731], [1.948, 9.901, 19.466], [1.93, 8.661, 17.767], [3.697, 0.778, 19.132], [0.142, 6.168, 19.085], [1.971, 3.331, 17.961], [3.659, 5.786, 21.202], [8.856, 3.359, 17.972], [8.924, 4.374, 21.686], [8.917, 5.749, 23.153], [1.971, 1.919, 19.399], [3.816, 10.092, 17.488], [8.926, 0.496, 23.163], [5.421, 0.497, 23.166], [5.418, 9.627, 21.693], [3.67, 6.096, 19.045], [3.667, 0.535, 21.209], [5.304, 9.068, 15.41], [0.173, 3.259, 21.404], [3.664, 7.037, 22.787], [1.921, 4.376, 21.69], [0.168, 0.831, 19.113], [0.172, 0.537, 21.205], [0.167, 8.511, 21.397], [5.424, 2.939, 23.213], [1.913, 8.19, 23.217], [9.011, 4.671, 19.524], [7.168, 7.498, 17.483], [7.222, 2.19, 17.465], [3.672, 1.79, 22.793], [8.9, 7.204, 19.298], [8.876, 1.908, 19.398], [5.335, 4.678, 19.543], [1.923, 2.939, 23.22], [5.418, 8.187, 23.215], [1.911, 7.166, 19.291], [0.168, 10.142, 17.486], [7.166, 7.04, 22.782], [5.414, 3.177, 15.836], [7.163, 5.785, 21.198], [5.438, 8.633, 17.801], [8.919, 9.627, 21.689], [0.173, 1.788, 22.793], [5.459, 1.922, 19.319], [3.674, 7.547, 17.553], [8.858, 8.694, 17.747], [7.175, 3.26, 21.399], [8.914, 8.189, 23.214], [4.694, 3.662, 13.231], [1.912, 4.631, 19.484], [1.916, 9.627, 21.69], [3.666, 8.51, 21.403], [3.683, 4.72, 17.463], [5.499, 6.069, 14.634], [1.917, 5.747, 23.164], [8.922, 2.94, 23.22], [8.922, 9.894, 19.466], [0.166, 7.041, 22.787], [7.041, 10.013, 17.554], [2.065, 3.209, 13.15], [9.13, 3.606, 15.842], [2.842, 6.557, 15.029], [4.647, 0.838, 15.778], [0.19, 4.857, 17.439], [0.3, 1.456, 14.551], [0.144, 7.576, 17.544], [1.117, 7.336, 14.565], [3.684, 2.194, 17.564], [5.977, 5.481, 12.483], [7.158, 4.677, 17.685], [1.72, 8.921, 15.749], [0.163, 10.122, 15.332], [7.203, 2.818, 15.047], [2.116, 8.037, 12.638], [3.87, 4.67, 15.05], [4.358, 7.602, 14.24], [1.408, 3.632, 15.609], [7.197, 9.432, 14.388]]}, "run_times": ["melt and quench of 2 cells with the learned potential PET-MAD, 64 runs (164 atoms): 2,066 to 5,312 s each on 4 vCPUs (AMD EPYC, Intel Xeon).", "r²SCAN relaxation, 128 runs (164 atoms): 88 to 698 s each on 16 vCPUs (AMD EPYC, Intel Xeon).", "HSE06 single point, 4 runs (164 atoms): 453 to 908 s each on 16 vCPUs (AMD EPYC, Intel Xeon)."]}